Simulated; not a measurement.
{"formula": "RbMgMnCl5", "space_group": "C2/c", "property": "electric field gradients and quadrupole couplings", "method": {"name": "r²SCAN+U+rVV10 (U = 1.7 eV on Mn)", "program": "dft", "known_error": "In our tests on 74 crystals, none a known magnet or with a U, 83 quadrupole couplings lay typically 10% from the measured ones, but small ones can be far off, and in four salts with nearly degenerate d orbitals Fe's Mössbauer splittings were mostly 1.6 to 3 times too large."}, "notes": ["The gradients are for atoms at rest. Vzz is the tensor's principal value of largest size. A coupling is the size of eQVzz/h, for the isotope's tabulated quadrupole moment Q (Stone, IAEA, INDC(NDS)-0833, 2021). A site's number counts its element's sites in the structure's order.", "The gradients are those of the magnetic state, whose order, uneven filling of the orbitals or slight distortion can give a site a gradient or an asymmetry that the structure's symmetry forbids. Where it makes a site's atoms differ, the largest is given. An NQR line leaves out the hyperfine field of that order, which would split it.", "The remaining notes are on the crystal's structure and ground state.", "In our tests on five chlorides and bromides, the gap in r²SCAN with a U was up to 1.5 eV too narrow.", "r²SCAN+U+rVV10 can choose the wrong magnetic order, or give one to a crystal that really has none."], "caution": "Some of these results are doubtful; see the notes after them.", "structure": {"cell": {"a": 8.563, "b": 11.676, "c": 9.144, "beta": 110.4}, "sites": [["Rb", "4e", 0, 0.3424, 0.25], ["Mg", "4a", 0, 0, 0], ["Mn", "4e", 0, 0.6866, 0.25], ["Cl", "4e", 0, 0.0659, 0.25], ["Cl", "8f", 0.1092, 0.1969, 0.5975], ["Cl", "8f", 0.1949, 0.429, 0.9442]], "relaxed_in": "r²SCAN+U+rVV10 (U = 1.7 eV on Mn)", "starting_structure": "a calculated one from the Alexandria database"}, "values": {"sites": {"Rb": {"Vzz_1e21_V_per_m2": 4.11, "asymmetry": 0.44, "isotope": "87Rb", "quadrupole_coupling_size_MHz": 13.3, "highest_NQR_line_MHz": 6.84}, "Mg": {"Vzz_1e21_V_per_m2": -1.37, "asymmetry": 0.62, "isotope": "25Mg", "quadrupole_coupling_size_MHz": 6.58, "highest_NQR_line_MHz": 1.85}, "Mn": {"Vzz_1e21_V_per_m2": 1.79, "asymmetry": 0.82, "isotope": "55Mn", "quadrupole_coupling_size_MHz": 14.2, "highest_NQR_line_MHz": 3.88}, "Cl1": {"Vzz_1e21_V_per_m2": 8.18, "asymmetry": 0.33, "Vzz_axis": "along c", "isotope": "35Cl", "quadrupole_coupling_size_MHz": 16.2, "highest_NQR_line_MHz": 8.23}, "Cl2": {"Vzz_1e21_V_per_m2": 7.63, "asymmetry": 0.38, "Vzz_axis": "at 22° to its shortest bond (to Mn)", "isotope": "35Cl", "quadrupole_coupling_size_MHz": 15.1, "highest_NQR_line_MHz": 7.71}, "Cl3": {"Vzz_1e21_V_per_m2": 8.09, "asymmetry": 0.26, "Vzz_axis": "at 15° to its shortest bond (to Mn)", "isotope": "35Cl", "quadrupole_coupling_size_MHz": 16.0, "highest_NQR_line_MHz": 8.08}}}, "ground_state": {"method": "r²SCAN+U+rVV10", "program": "dft", "energy_above_hull_meV_per_atom": 55, "magnetic_order": "antiferromagnetic"}, "notes_on_the_results": {"notes": ["By Löwdin's projections, Cl1's p orbital along the axis of Vzz holds 1.87 electrons, and the two across it 1.96 each on average; Cl2's p orbital along the axis of Vzz holds 1.84 electrons, and the two across it 1.94 each on average; Cl3's p orbital along the axis of Vzz holds 1.83 electrons, and the two across it 1.94 each on average. These counts move charge from anions to cations, so they compare only between sites with like neighbours, and to about 0.03 electron. In our tests an imbalance of under 0.2 electron followed the gradient poorly.", "Where the asymmetry is near 1, Vzz's sign and axis say little."]}, "run_times": {"this_property": ["r²SCAN+U+rVV10 single point with electric field gradients (32 atoms, 48 k-points, spin-polarised): 50 s on 16 vCPUs (Intel Xeon).", "r²SCAN+U+rVV10 single point (32 atoms, 48 k-points, spin-polarised): 79 s on 16 vCPUs (Intel Xeon).", "Together these used 34 vCPU-minutes."]}}